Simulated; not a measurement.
{"formula": "LaAgSn", "space_group": "P-6m2", "property": "band gap", "method": {"name": "HSE06, without phonons or spin–orbit coupling", "program": "dft", "known_error": "In our tests HSE06 closed several narrow gaps, of up to 0.3 eV, and an optical one of 0.75 eV. A zero can also be false where the real crystal has a lower symmetry."}, "caution": "The crystal's structure or ground state is in some doubt; see the notes after the results.", "structure": {"cell": {"a": 4.812, "c": 4.01}, "sites": [["La", "1a", 0, 0, 0], ["Ag", "1d", "1/3", "2/3", 0.5], ["Sn", "1f", "2/3", "1/3", 0.5]], "relaxed_in": "r²SCAN", "starting_structure": "a guess, made by putting other elements into a known structure and scaling its cell"}, "values": {"band_gap_eV": 0.0, "band_gap_with_spin_orbit_eV": null}, "ground_state": {"method": "r²SCAN", "program": "dft", "energy_above_hull_meV_per_atom": 74, "band_gap_eV": 0.0, "band_gap_with_spin_orbit_eV": 0.0, "magnetic_order": "none"}, "notes_on_the_results": {"notes": ["HSE06 with spin–orbit coupling wasn't run, since so plain a metal would have no gap with it either.", "The remaining notes are on the crystal's structure and ground state.", "The crystal lies 74 meV per atom above another structure of this formula, one built by analogy with a form of PrAgSn, in space group P6_3mc."]}, "run_times": {"this_property": ["HSE06 single point with band energies (3 atoms, 252 k-points, bands at 6 k-points): 12 s on 16 vCPUs (AMD EPYC)."]}}